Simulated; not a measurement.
{"property": "XPS core-level shifts at a defect", "host": "4H-SiC", "formula": "SiC", "space_group": "P6_3mc", "defect": "Be on a site of Si next to an interstitial H", "symbol": "Be_Si–H_i(-1)", "charge": -1, "series": ["Core-level shifts of Be in 4H-SiC", "Core-level shifts of the host's atoms around a guest on a site of Si next to an interstitial H in 4H-SiC"], "method": "Every value is calculated by DFT, and not measured, in the plane-wave PAW program VASP 6.6.1. The cell has 160 sites, on a lattice from r²SCAN in our DFT code, with one mean-value k-point, a cutoff of 410 eV and the PAW files Be_GW, C, H and Si_GW. The start is the lowest state of this charge in an earlier search of many sites, shapes and spins, in r²SCAN and HSE06. Its relaxation is in the meta-GGA r²SCAN, as a closed shell. That state's bonds, charges and core levels are used to choose at most three atoms, within 5.5 Å of the defect. On that structure, r²SCAN, the screened hybrid HSE06 and the GGA PBEsol give each one's binding energy as the difference of two total energies (ΔSCF), without and with a whole core hole. Its electron leaves the cell, the valence electrons relax, and the atoms and the other core electrons are held. The hole has no spin, and there is no spin–orbit coupling. Such an energy holds a constant of the PAW file, so only its shift is given, from a reference in the same supercell. Our own code aligns each cell with the perfect one by its far atoms' core levels, and takes out the potential of a charged defect's images, as Kumagai and Oba's point charges (Phys. Rev. B 89, 195205) in the crystal's calculated static permittivity. Bader charges are from critic2, with the smooth valence density summed in the whole density's basins, so they can differ from all-electron ones. The warm-ups start from neutral atoms' density, which in a charged cell draws a harmless warning from VASP's mixer (BRMIX).", "definitions": "A positive shift is to a higher binding energy. It's that between two peaks of one sample, with one Fermi level, in the limit of few defects. A defect that moves the Fermi level also moves all the peaks together, which isn't counted. A charged defect's own potential is counted, with no screening by free carriers or by a nearby defect of the other sign. The initial-state part is from the Kohn–Sham core level in the ground state, and the screening part is the rest, which is negative where the electrons screen the hole better than at the reference. The final state is the one that an SCF with a closed shell reached, and there are no satellites, widths or intensities. Few atoms lie beside a dilute defect, so a shift doesn't show that its peak could be seen. A small v is a vacancy.", "lab_check": "This method missed its lab check, whose mark was a mean miss of 25%. On 36 shifts of a host's atom with one or two known bonds changed, r²SCAN's mean miss was 0.63 eV, or 56% of the measured shifts' mean size (59% in HSE06 and 52% in PBEsol). Of the 34 that were measured at 0.3 eV or more, it gave 33 the right sign and 1 almost no shift, but it gave the smaller shift of Si–H in silicon the wrong sign. All are lines of O, C, Si, Ge or As, so no metal's line was checked, and none was measured at a lone defect in a bulk crystal. They are of the same bond at a surface, at an interface or in a film, where its strain, screening and charge differ. Our shift was too large in 13 of the 14 where our defect was charged (mostly O–H), and too small in 15 of the 22 where it was neutral. On 6 shifts between two forms of a guest, mostly in heavily doped or implanted samples, r²SCAN's mean miss was 2.55 eV (89%), with every sign right. Most of that miss is from two shifts in SiO₂ between forms of opposite charge, which it made about 2.5 times too large.", "known_error": "In our tests in r²SCAN, a cell about twice as large moved 35 shifts at 16 charged defects by a mean 0.02 eV (1.5% of their mean size) and at most 0.08, and 12 shifts at 6 neutral ones by a mean 0.04 eV (6%) and at most 0.15, at a deep defect in silicon. A cutoff of 600 eV with harder PAW files for the light elements moved 20 shifts by a mean 0.01 eV (0.7%). Like atoms' core levels in the perfect cells differ by up to 0.04 eV, and mostly by under 0.01, so a shift of under 0.1 eV means little. Searching 61 defects again, with three times the random moves, found a lower state at 7 of their 183 stable charges (4%).", "notes": ["H has no core level.", "For Be 1s, r²SCAN's initial-state shifts are rough, and so are its screening parts. The whole shifts aren't affected."], "lines": [{"line": "Be 1s", "atom": "Be2", "which": "the defect's own Be", "neighbours_in_r²SCAN": "1 H at 1.57 Å and 3 C at 1.79 to 1.80 Å", "Bader_charge_in_r²SCAN_e": 1.62, "against": "the line of Be_Si(-2) in the same crystal", "shift_eV": {"r²SCAN": 0.97, "HSE06": 1.01, "PBEsol": 0.93}, "agreement_between_methods": "The three methods agree on the sign. They span 0.08 eV, or 8% of their mean size.", "alignment_and_images_included_in_r²SCAN_eV": 0.35, "reference_sites_in_r²SCAN": [{"neighbours": "4 C at 1.90 to 1.91 Å", "Bader_charge_e": 1.64}]}, {"line": "C 1s", "atom": "C3", "which": "a C that is bonded to H, and is on or near a site of its own, 1.1 Å from the nearest part of the defect", "neighbours_in_r²SCAN": "1 H at 1.08 Å and 3 Si at 1.86 Å", "Bader_charge_in_r²SCAN_e": -2.0, "against": "the line of C on the same kind of site in the perfect crystal", "shift_eV": {"r²SCAN": -0.23, "HSE06": -0.27, "PBEsol": -0.29}, "shift_from_the_mean_line_of_all_its_sites_eV": {"r²SCAN": -0.25, "HSE06": -0.29, "PBEsol": -0.32}, "agreement_between_methods": "The three methods agree on the sign. They span 0.06 eV, or 23% of their mean size.", "parts_in_r²SCAN_eV": {"initial_state": -0.41, "screening": 0.18}, "alignment_and_images_included_in_r²SCAN_eV": -0.39, "reference_sites_in_r²SCAN": [{"is_this_atom's": true, "share": 0.5, "neighbours": "4 Si at 1.88 to 1.90 Å", "Bader_charge_e": -2.73, "shift_from_the_mean_eV": -0.03}, {"share": 0.5, "neighbours": "4 Si at 1.89 Å", "Bader_charge_e": -2.73, "shift_from_the_mean_eV": 0.03}]}, {"line": "C 1s", "atom": "C4", "which": "of the C at and around the defect, the one with the largest initial-state shift, which is on or near a site of its own, 1.8 Å from the nearest part of the defect", "neighbours_in_r²SCAN": "1 Be at 1.79 Å and 3 Si at 1.85 Å", "Bader_charge_in_r²SCAN_e": -2.77, "against": "the line of C on the same kind of site in the perfect crystal", "shift_eV": {"r²SCAN": -1.15, "HSE06": -1.15, "PBEsol": -1.09}, "shift_from_the_mean_line_of_all_its_sites_eV": {"r²SCAN": -1.13, "HSE06": -1.13, "PBEsol": -1.06}, "agreement_between_methods": "The three methods agree on the sign. They span 0.06 eV, or 5% of their mean size.", "parts_in_r²SCAN_eV": {"initial_state": -1.18, "screening": 0.03}, "alignment_and_images_included_in_r²SCAN_eV": -0.39, "reference_sites_in_r²SCAN": [{"share": 0.5, "neighbours": "4 Si at 1.88 to 1.90 Å", "Bader_charge_e": -2.73, "shift_from_the_mean_eV": -0.03}, {"is_this_atom's": true, "share": 0.5, "neighbours": "4 Si at 1.89 Å", "Bader_charge_e": -2.73, "shift_from_the_mean_eV": 0.03}]}], "structure_in_r²SCAN": {"shape": "One H lies between the sites, with 1 C at 1.08 Å. One Be lies 0.51 Å from a 4-fold site of Si, with 1 H at 1.57 Å and 3 C at 1.79 to 1.80 Å. Those two atoms are 1.57 Å apart. The site of Si that holds Be is of kind 2 of 2, which has 4 C at 1.89 to 1.90 Å in the perfect crystal.", "largest_force_eV_per_Å": 0.03, "triplet_above_the_closed_shell_at_this_structure_and_k_point_eV": 2.95, "nearest_and_most_shifted_atoms": {"columns": "atom, x, y and z (Å from the defect's middle), Bader charge (e), and initial-state shift (eV; Be 1s, C 1s and Si 2p) from its own site in the perfect crystal, or for one of the defect's own atoms from its reference", "rows": ["H1 0.015 0.018 0.786 -0.15 –", "Be2 -0.015 -0.017 -0.786 +1.62 +0.75", "C3 -0.008 -0.010 1.862 -2.00 -0.41", "C4 -0.010 -1.800 -0.943 -2.77 -1.18", "C5 -1.557 0.879 -0.943 -2.77 -1.17", "C6 1.535 0.878 -0.941 -2.77 -1.16", "Si7 1.555 0.890 2.300 +2.75 -0.42", "Si8 -1.573 0.890 2.294 +2.75 -0.41", "Si9 -0.010 -1.816 2.291 +2.75 -0.42", "Si10 -0.010 -1.803 -2.791 +2.74 -0.53", "Si11 -1.560 0.880 -2.792 +2.74 -0.53", "Si12 1.539 0.880 -2.790 +2.73 -0.52", "Si13 -1.519 -2.648 -0.292 +2.72 -0.53", "Si14 -3.047 -0.002 -0.293 +2.72 -0.53", "Si15 1.497 -2.650 -0.292 +2.73 -0.53", "Si16 -1.540 2.610 -0.292 +2.73 -0.53"]}, "references": {"Be_Si(-2)": "One Be lies on a 4-fold site of Si, with 4 C at 1.90 to 1.91 Å. The site of Si that holds Be is of kind 2 of 2, which has 4 C at 1.89 to 1.90 Å in the perfect crystal."}, "primitive_cell_Å": ["3.0779 0.0000 0.0000", "-1.5390 2.6655 0.0000", "0.0000 0.0000 10.0772"], "supercell_matrix": [[0, 4, 0], [2, -1, -1], [-5, -2, 0]], "nearest_image_Å": 12.3}, "run_times": ["r²SCAN relaxation in VASP, with core levels and a triplet's single point, 2 runs (160 to 161 atoms): 433 to 615 s each on 16 vCPUs (AMD EPYC, Intel Xeon).", "r²SCAN relaxation of the perfect cell in VASP, with core levels and Bader charges (160 atoms): 369 s on 16 vCPUs (AMD EPYC).", "r²SCAN single point in VASP, and its Bader charges in critic2, 3 runs (160 to 161 atoms): 214 to 486 s each on 16 vCPUs (AMD EPYC, Intel Xeon).", "r²SCAN single points without a core hole and with each, in VASP, from a semilocal warm-up, 3 runs (160 to 161 atoms): 388 to 752 s each on 16 vCPUs (AMD EPYC, Intel Xeon).", "HSE06 single point without a core hole, in VASP, from a semilocal warm-up, 3 runs (160 to 161 atoms): 555 to 651 s each on 16 vCPUs (AMD EPYC, Intel Xeon).", "HSE06 single point with a core hole, in VASP, from a semilocal warm-up, 6 runs (160 to 161 atoms): 361 to 755 s each on 16 vCPUs (AMD EPYC, Intel Xeon).", "PBEsol single points without a core hole and with each, in VASP, from a semilocal warm-up, 3 runs (160 to 161 atoms): 249 to 530 s each on 16 vCPUs (AMD EPYC, Intel Xeon).", "PBEsol single point without a core hole, in VASP, from a semilocal warm-up (160 atoms): 72 s on 16 vCPUs (AMD EPYC)."]}